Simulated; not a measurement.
{"material": "amorphous In₂Ti₂O₇ on Ge₇Sn", "family": "amorphous insulators on silicon, germanium and other cubic channels", "design": {"channel": "Ge7Sn", "host": "In", "guest": "Ti", "share": 0.5, "nitrogen": 0}, "what": "one cell of amorphous In₂Ti₂O₇", "formula": "In20Ti20O70", "method": "Quenched from the melt with the learned potential PET-MAD, which also gave the vibrations, and relaxed with its cell in r²SCAN (our DFT code). The gap with vibrations is from one snapshot, so its difference from the gap at rest is noisy. A gap is at Γ. It passes over one filled level for every 20 anions, and up to as many empty ones that are spread over fewer than ten atoms. The optical permittivity is from r²SCAN in VASP.", "check_against_measurements": {"summary": "This method failed its check, against internal photoemission from one group on 12 channels and photoemission from seven groups on silicon. Between channels, a change in the insulator's conduction edge over the channel's valence edge was 0.68 eV off (root mean square), where 0.5 was allowed and predicting no change gives 0.70. A change of insulator was 0.69 eV off for electrons, against 0.64, and 0.87 for holes, against 0.92. Without silica, both were about twice as far off as predicting no change. Against internal photoemission, the conduction edges of insulators other than silica lay 0.5 eV too low on silicon, on average, and 0.5 eV too high on germanium. Barriers for holes were 0.7 eV too high on average, and Al₂O₃'s and HfO₂'s on silicon 0.9 to 2.3 eV too high. Nine of the alloy channels weren't compared, SiGe among them. The channel's gap, which the barrier for electrons subtracts, is unchecked, as are the density, the permittivity and the bonds.", "properties": {}}, "caveats": ["By our own rule, a cell is partly crystallised if its cations' strongest Bragg peak is over half a perfect crystal's. Glassy ones have 0.15 to 0.4 of it, and some lie between.", "The hybrid's gaps of these glasses can miss those of real films by about 2 eV either way. Silica's is 9.9 eV against a measured 8.9 (Afanas'ev and Stesmans, 2000)."], "quench_ps": 14.1, "partly_crystallised": false, "density_g_cm3": 4.872, "optical_permittivity_zz": 4.377, "gap_ev": {"r2scan": 2.957, "hse06": 4.018, "dielectric_dependent_pbe0": 4.56, "dielectric_dependent_pbe0_with_vibrations": 4.442}, "cations": {"In": {"anions_around": 5.55, "median_bond_angstrom": 2.153}, "Ti": {"anions_around": 5.3, "median_bond_angstrom": 1.921}}, "largest_force_left_ev_angstrom": 0.023, "structure_from_learned_potential": {"lattice_angstrom": [[11.425, 0.0, 0.0], [0.0, 11.425, 0.0], [0.0, 0.0, 11.425]], "sites_fractional": [["O", 0.8345, 0.3592, 0.6899], ["In", 0.3484, 0.9976, 0.202], ["O", 0.1589, 0.7255, 0.9834], ["O", 0.1533, 0.839, 0.771], ["In", 0.9304, 0.4161, 0.0187], ["O", 0.5457, 0.4503, 0.2311], ["In", 0.9237, 0.5469, 0.4842], ["O", 0.8628, 0.6352, 0.6283], ["O", 0.1533, 0.4291, 0.3674], ["Ti", 0.4849, 0.3147, 0.1827], ["O", 0.8684, 0.2475, 0.0107], ["Ti", 0.2059, 0.8699, 0.9218], ["O", 0.4044, 0.4214, 0.742], ["Ti", 0.5538, 0.8121, 0.2869], ["O", 0.4955, 0.1079, 0.5572], ["O", 0.6011, 0.2756, 0.0595], ["O", 0.6977, 0.0271, 0.6867], ["Ti", 0.6443, 0.5594, 0.3158], ["In", 0.3008, 0.7013, 0.1177], ["O", 0.1046, 0.1388, 0.5405], ["O", 0.4112, 0.6878, 0.9636], ["In", 0.8641, 0.0087, 0.7366], ["In", 0.9893, 0.1155, 0.9588], ["O", 0.2128, 0.6546, 0.2901], ["Ti", 0.955, 0.2681, 0.6484], ["O", 0.4115, 0.1187, 0.0816], ["O", 0.8265, 0.8213, 0.0742], ["O", 0.526, 0.9239, 0.1769], ["In", 0.8686, 0.677, 0.1858], ["Ti", 0.1263, 0.3087, 0.4659], ["O", 0.8474, 0.003, 0.9195], ["O", 0.3473, 0.7833, 0.4886], ["Ti", 0.3982, 0.567, 0.8537], ["O", 0.0948, 0.4059, 0.9249], ["O", 0.2844, 0.2369, 0.4584], ["Ti", 0.427, 0.9204, 0.5229], ["O", 0.8024, 0.2823, 0.2468], ["Ti", 0.1101, 0.5106, 0.2351], ["O", 0.9934, 0.6157, 0.8284], ["Ti", 0.2216, 0.3608, 0.0514], ["O", 0.703, 0.6863, 0.8954], ["In", 0.564, 0.0339, 0.0268], ["Ti", 0.6803, 0.3446, 0.6169], ["O", 0.3285, 0.338, 0.1683], ["O", 0.3201, 0.5414, 0.5047], ["O", 0.2188, 0.5268, 0.0954], ["O", 0.8418, 0.0686, 0.3543], ["Ti", 0.1022, 0.5838, 0.9326], ["Ti", 0.558, 0.0759, 0.7053], ["O", 0.8782, 0.156, 0.5643], ["O", 0.9868, 0.156, 0.772], ["O", 0.1339, 0.013, 0.9159], ["O", 0.43, 0.7141, 0.2504], ["In", 0.477, 0.5234, 0.5953], ["O", 0.859, 0.8217, 0.7876], ["O", 0.2766, 0.991, 0.5753], ["O", 0.0567, 0.6796, 0.5222], ["O", 0.1078, 0.353, 0.6314], ["O", 0.9505, 0.3582, 0.4854], ["O", 0.9323, 0.8193, 0.2873], ["O", 0.7857, 0.4585, 0.9172], ["O", 0.0732, 0.3622, 0.1621], ["O", 0.4598, 0.6566, 0.7364], ["In", 0.5103, 0.3117, 0.8631], ["O", 0.032, 0.2197, 0.3489], ["O", 0.2486, 0.1718, 0.7672], ["In", 0.3061, 0.1204, 0.9306], ["Ti", 0.3564, 0.6502, 0.4039], ["In", 0.0061, 0.7483, 0.6876], ["O", 0.6468, 0.4928, 0.6659], ["O", 0.7214, 0.0693, 0.1228], ["O", 0.5135, 0.3506, 0.527], ["O", 0.2392, 0.5486, 0.8375], ["O", 0.501, 0.1229, 0.8635], ["O", 0.4851, 0.9224, 0.6806], ["In", 0.2278, 0.3587, 0.7698], ["Ti", 0.0916, 0.1845, 0.2006], ["In", 0.7944, 0.5668, 0.7732], ["Ti", 0.747, 0.225, 0.113], ["O", 0.996, 0.5744, 0.0791], ["O", 0.1573, 0.2029, 0.041], ["O", 0.5132, 0.4764, 0.9402], ["O", 0.2537, 0.8784, 0.1087], ["O", 0.6828, 0.7213, 0.2706], ["O", 0.6206, 0.9031, 0.9145], ["O", 0.2141, 0.112, 0.2624], ["O", 0.3532, 0.9266, 0.8948], ["O", 0.7568, 0.5197, 0.4071], ["In", 0.9689, 0.0196, 0.469], ["In", 0.4846, 0.8136, 0.8307], ["In", 0.087, 0.7659, 0.3698], ["Ti", 0.8478, 0.2381, 0.3977], ["O", 0.3734, 0.0143, 0.3843], ["O", 0.6129, 0.2483, 0.7223], ["O", 0.1193, 0.9442, 0.3949], ["O", 0.9832, 0.583, 0.3071], ["O", 0.5035, 0.2211, 0.3075], ["O", 0.5533, 0.8775, 0.4305], ["In", 0.8574, 0.9621, 0.1999], ["In", 0.658, 0.5508, 0.0114], ["O", 0.5237, 0.6068, 0.4243], ["O", 0.7201, 0.2842, 0.4712], ["In", 0.1491, 0.0302, 0.7048], ["Ti", 0.4491, 0.2266, 0.4588], ["Ti", 0.2251, 0.0635, 0.4405], ["Ti", 0.7761, 0.8419, 0.9215], ["O", 0.9934, 0.9363, 0.628], ["O", 0.3281, 0.32, 0.9339], ["O", 0.7496, 0.5396, 0.162], ["O", 0.9897, 0.0747, 0.1434]]}, "structure_after_r2scan": {"lattice_angstrom": [[11.471, -0.037, -0.259], [-0.037, 11.392, -0.209], [-0.259, -0.209, 11.417]], "sites_fractional": [["O", 0.837, 0.3559, 0.6886], ["In", 0.3582, 0.0071, 0.2067], ["O", 0.1568, 0.7274, 0.9836], ["O", 0.1573, 0.8334, 0.7686], ["In", 0.9318, 0.414, 0.0108], ["O", 0.5467, 0.4412, 0.24], ["In", 0.9278, 0.5431, 0.4803], ["O", 0.8652, 0.6286, 0.6243], ["O", 0.1429, 0.435, 0.3726], ["Ti", 0.4829, 0.3067, 0.1852], ["O", 0.8686, 0.2461, 0.0114], ["Ti", 0.21, 0.8704, 0.9246], ["O", 0.4017, 0.4188, 0.7432], ["Ti", 0.5561, 0.8158, 0.2887], ["O", 0.4954, 0.1096, 0.5633], ["O", 0.5992, 0.2799, 0.0594], ["O", 0.6986, 0.0319, 0.6869], ["Ti", 0.6422, 0.5613, 0.3169], ["In", 0.3004, 0.7049, 0.1174], ["O", 0.1019, 0.1349, 0.5419], ["O", 0.4047, 0.6963, 0.9597], ["In", 0.8647, 0.0024, 0.7337], ["In", 0.9923, 0.1161, 0.957], ["O", 0.2129, 0.6572, 0.2898], ["Ti", 0.9572, 0.264, 0.6491], ["O", 0.4175, 0.1249, 0.0859], ["O", 0.8267, 0.8184, 0.0715], ["O", 0.5282, 0.9263, 0.1784], ["In", 0.8641, 0.6791, 0.1899], ["Ti", 0.1236, 0.3135, 0.4657], ["O", 0.8507, 0.9999, 0.9185], ["O", 0.3454, 0.7871, 0.485], ["Ti", 0.3948, 0.5691, 0.8522], ["O", 0.0938, 0.4021, 0.9251], ["O", 0.2795, 0.241, 0.4623], ["Ti", 0.4253, 0.9262, 0.5234], ["O", 0.8026, 0.2848, 0.248], ["Ti", 0.1081, 0.5153, 0.2348], ["O", 0.9903, 0.6102, 0.8304], ["Ti", 0.223, 0.3616, 0.0556], ["O", 0.7085, 0.686, 0.8853], ["In", 0.5617, 0.0306, 0.0266], ["Ti", 0.6788, 0.3388, 0.6196], ["O", 0.3276, 0.3398, 0.1771], ["O", 0.3235, 0.5426, 0.4965], ["O", 0.2179, 0.529, 0.0965], ["O", 0.8414, 0.0686, 0.3467], ["Ti", 0.1025, 0.581, 0.9353], ["Ti", 0.5601, 0.0791, 0.7105], ["O", 0.8783, 0.1522, 0.5584], ["O", 0.9844, 0.1533, 0.7714], ["O", 0.1335, 0.0089, 0.9145], ["O", 0.4337, 0.7114, 0.2495], ["In", 0.4761, 0.5184, 0.5958], ["O", 0.8591, 0.8187, 0.7825], ["O", 0.2769, 0.9948, 0.5734], ["O", 0.0595, 0.6775, 0.5254], ["O", 0.1053, 0.353, 0.6341], ["O", 0.9472, 0.354, 0.4842], ["O", 0.9319, 0.8249, 0.292], ["O", 0.7844, 0.4577, 0.9121], ["O", 0.0769, 0.3631, 0.161], ["O", 0.4539, 0.6545, 0.7345], ["In", 0.5111, 0.3143, 0.8703], ["O", 0.0397, 0.2185, 0.3469], ["O", 0.2448, 0.1682, 0.7702], ["In", 0.3069, 0.1222, 0.9334], ["Ti", 0.3627, 0.6514, 0.4016], ["In", 0.0058, 0.7435, 0.6896], ["O", 0.6483, 0.4897, 0.6642], ["O", 0.7227, 0.0731, 0.117], ["O", 0.5109, 0.3448, 0.5275], ["O", 0.2356, 0.5452, 0.8405], ["O", 0.5025, 0.1245, 0.8661], ["O", 0.4847, 0.9248, 0.6818], ["In", 0.2284, 0.3552, 0.7732], ["Ti", 0.0957, 0.1858, 0.1996], ["In", 0.7999, 0.5643, 0.7684], ["Ti", 0.7472, 0.2292, 0.1094], ["O", 0.9966, 0.5739, 0.0825], ["O", 0.1602, 0.2016, 0.0411], ["O", 0.5115, 0.4854, 0.9418], ["O", 0.2638, 0.8839, 0.1053], ["O", 0.6843, 0.726, 0.2785], ["O", 0.6212, 0.9005, 0.9129], ["O", 0.2169, 0.1102, 0.2626], ["O", 0.3545, 0.9333, 0.8952], ["O", 0.7586, 0.518, 0.403], ["In", 0.9649, 0.0115, 0.4649], ["In", 0.4783, 0.8161, 0.826], ["In", 0.0881, 0.7629, 0.3767], ["Ti", 0.8415, 0.2368, 0.3993], ["O", 0.3724, 0.0247, 0.3909], ["O", 0.6132, 0.2524, 0.7305], ["O", 0.1178, 0.9429, 0.3927], ["O", 0.9827, 0.587, 0.3068], ["O", 0.4979, 0.2123, 0.3082], ["O", 0.5504, 0.8834, 0.4327], ["In", 0.8608, 0.9639, 0.192], ["In", 0.6641, 0.5591, 0.0021], ["O", 0.5274, 0.6078, 0.4278], ["O", 0.7149, 0.2787, 0.4707], ["In", 0.1503, 0.0218, 0.7014], ["Ti", 0.4427, 0.2191, 0.4576], ["Ti", 0.2178, 0.0678, 0.4399], ["Ti", 0.7778, 0.8424, 0.9165], ["O", 0.9909, 0.9305, 0.6243], ["O", 0.3297, 0.3214, 0.9404], ["O", 0.742, 0.5439, 0.1615], ["O", 0.9933, 0.074, 0.1397]]}, "run_times": ["r²SCAN and HSE06 on the channel's crystal in our DFT code (8 atoms): 55 s on 16 vCPUs (Intel Xeon).", "melt, quench and vibrations of the glass with PET-MAD, 6 runs (110 atoms): 2,303 to 4,123 s each on 4 vCPUs (AMD EPYC).", "r²SCAN relaxation of the glass in our DFT code, 6 runs (110 atoms): 194 to 642 s each on 16 vCPUs (AMD EPYC).", "levels of the glass in our DFT code, once with HSE06 and twice with dielectric-dependent PBE0, 6 runs (110 atoms): 297 to 494 s each on 16 vCPUs (AMD EPYC).", "melt and quench of the insulator on the channel with PET-MAD, 10 runs (247 atoms): 1,132 to 3,773 s each on 16 vCPUs (AMD EPYC).", "r²SCAN relaxation of the stack in our DFT code, 10 runs (247 atoms): 368 to 1,317 s each on 16 vCPUs (AMD EPYC, Intel Xeon)."]}